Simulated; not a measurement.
{"material": "amorphous SiO₂/largely crystalline HfO₂ with an oxide layer of 50% Be and 50% Sn", "family": "dipole layers between amorphous silica and largely crystalline hafnia", "design": {"dopant": "Sn", "codopant": "Be", "share": 50}, "added_cations_1e14_per_cm2": {"Be": 3.63, "Sn": 3.63}, "method": "Learned potentials made this structure. NEP89 quenched the two films, and PET-MAD relaxed them, and then, with every mass set to 25 u, melted the middle of the stack at 5000 K, held it at 3200 K for 4.5 ps, cooled it to 1400 K in 9 ps and then to 100 K, and relaxed it. r²SCAN at 500 eV (PAW, Γ point, dipole correction) then relaxed it for up to 12 steps, towards 0.12 eV/Å. Atoms tagged 0 stayed where the potentials put them, and those tagged 2 moved as one body. The undoped stacks' and crystalline oxides' values were calculated beforehand in the DFT code, with the same PAW files. A threshold shift is the vacuum step of a blank, which is the same stack with a layer of HfO₂, less this stack's.", "check_against_measurements": "This method missed its check: for six elements, differences between mean shifts were 0.32 V off, where 0.25 was allowed and predicting no change gives 0.44. That supports a large change's direction, and not its size. The other quantities are unchecked. No measured shift was compared for Be. No measured shift was compared for Sn.", "limits": "There is no silicon channel, gate metal or fixed charge, and the layer was put at the interface by hand. The potentials have no explicit long-range electrostatics. PET-MAD's energies favour large dipoles more than r²SCAN's do, so it probably exaggerates differences between layers. The slab's free faces can set its gap. The melt's height is fixed by an assumed volume for each oxide, which the added thickness mostly repeats.", "note": "This is one small glass. Its step scatters from glass to glass by 0.6 to 1.2 V, depending on the layer, so only the mean of many is a prediction. A state's shares are as the DFT code divides it among the atoms, and another division would give other shares.", "zero_of_the_shifts": "The blank only adds HfO₂ to HfO₂, which should shift nothing, yet its vacuum step lies 0.26 ± 0.05 V from that of the stack with no layer, for an unknown cause. So the zero of these shifts is unsure by about that much, and those from the blank were mostly more negative than the measured ones.", "threshold_shift_of_all_cells_V": {"mean": -0.002, "standard_error": 0.074, "cells": 120, "mean_from_the_stack_with_no_layer": 0.257}, "r2SCAN": {"vacuum_step_hafnia_less_silica_eV": -0.212, "slab_gap_eV": 2.854, "highest_filled_state_shares": {"Si": 0.0, "O": 0.95, "Hf": 0.05, "Sn": 0.0, "Be": 0.0}, "lowest_empty_state_shares": {"Si": 0.04, "O": 0.54, "Hf": 0.04, "Sn": 0.37, "Be": 0.01}, "threshold_shift_V": -1.393, "largest_force_left_eV_per_angstrom": 0.071, "dopants": {"Be": {"effective_coordination_number": 2.9, "oxygen_bond_angstrom": 1.536, "share_of_its_oxygens_on_Si": 0.2, "share_of_its_oxygens_on_Hf": 0.7}, "Sn": {"effective_coordination_number": 4.21, "oxygen_bond_angstrom": 1.978, "share_of_its_oxygens_on_Si": 0.47, "share_of_its_oxygens_on_Hf": 0.53}}, "Si_O_Si_bridges": 42, "oxygens_on_one_Si": 12, "O_O_bonds": 0}, "structure_from_the_learned_potentials": {"cell_angstrom": [10.5, 10.5, 29.0], "elements": "Si Si O O Si O O Si O Si Si Si O O O O Si Si O O O O Si O O O O O Si O Si O O O O O Si O Si O Si O O O O O O O O O Si O Si Si Si Si O Si O O O O O Si Si O O O O O O Si O Hf O Hf O O O O O O O O O Hf O Hf Hf O O O O O O Hf Hf O Hf Hf O O O O O O Hf Hf O Hf Hf Hf O O Hf O Hf O O Hf O Hf O O Hf Hf O Hf O O O O O O Hf O O O O Hf O Hf O O O O Sn Be O Sn O Be O O O O Sn O O Be O Be O Sn", "tags": "01100001000110100010110101011010010101101011100000010111000111101101010122212111112121121221121211112112222111212221222222221211222111221122111111111111111111111111", "positions_angstrom": [[4.136, 7.156, 6.568], [6.944, 9.886, 12.435], [7.841, 3.13, 11.606], [8.192, 3.64, 8.886], [0.783, 10.255, 6.22], [3.46, 0.611, 9.252], [5.888, 6.121, 8.787], [3.369, 5.079, 12.639], [10.328, 5.417, 8.165], [1.398, 2.364, 6.714], [1.23, 7.497, 6.139], [6.112, 9.574, 15.336], [7.742, 8.913, 11.403], [1.045, 3.868, 6.29], [2.558, 2.884, 10.17], [9.166, 0.664, 9.085], [3.33, 0.616, 7.645], [4.938, 7.411, 9.184], [4.478, 5.334, 13.798], [4.761, 0.127, 7.106], [4.629, 1.712, 13.612], [7.58, 5.897, 12.917], [5.347, 4.935, 7.765], [3.044, 0.775, 11.808], [4.253, 4.158, 8.674], [6.793, 9.201, 13.908], [7.31, 9.97, 7.321], [1.485, 6.491, 10.006], [9.33, 8.442, 11.248], [4.71, 5.647, 6.449], [8.751, 3.729, 10.399], [0.608, 2.029, 8.095], [0.932, 1.259, 5.585], [1.024, 0.729, 10.301], [3.703, 7.352, 8.127], [4.157, 4.736, 11.258], [5.804, 9.42, 7.389], [4.926, 2.313, 10.925], [9.111, 5.77, 12.392], [8.168, 1.87, 6.94], [10.421, 1.574, 9.472], [9.794, 10.191, 6.816], [7.62, 0.822, 12.734], [5.479, 10.324, 11.849], [2.541, 6.45, 12.398], [0.265, 6.257, 5.696], [1.03, 7.616, 7.769], [5.348, 8.243, 6.321], [2.071, 10.156, 7.238], [5.714, 8.797, 8.893], [7.937, 3.423, 7.313], [10.092, 2.819, 10.426], [8.584, 0.428, 7.563], [2.522, 1.281, 10.342], [4.05, 3.549, 10.193], [2.541, 7.281, 10.985], [6.418, 3.913, 7.136], [10.377, 4.962, 6.603], [2.784, 7.264, 5.711], [4.144, 7.331, 10.577], [10.07, 9.735, 11.883], [9.079, 5.242, 10.827], [10.034, 4.819, 13.28], [0.256, 6.779, 8.934], [4.641, 1.185, 12.116], [9.691, 7.264, 12.305], [2.973, 2.084, 7.015], [9.699, 7.802, 9.743], [0.846, 8.879, 5.369], [4.242, 3.508, 15.82], [8.918, 4.305, 6.358], [7.917, 2.368, 13.05], [3.519, 0.276, 23.567], [10.138, 7.274, 22.104], [6.005, 2.024, 21.803], [8.889, 5.488, 19.529], [6.002, 5.523, 21.811], [0.574, 7.211, 15.8], [4.661, 0.273, 19.926], [6.014, 5.861, 15.871], [4.702, 7.222, 19.971], [0.931, 3.574, 15.747], [0.753, 9.022, 21.811], [3.237, 7.268, 15.412], [0.751, 5.525, 21.817], [0.689, 3.332, 13.889], [6.57, 1.927, 19.011], [2.226, 2.025, 23.195], [5.97, 7.47, 18.121], [8.767, 3.773, 23.572], [8.728, 2.029, 21.608], [7.78, 6.881, 18.614], [10.246, 5.428, 18.016], [3.481, 2.031, 21.611], [6.785, 9.07, 19.294], [10.138, 3.774, 22.1], [3.064, 1.635, 19.237], [2.394, 3.895, 13.075], [8.585, 2.137, 19.445], [6.066, 0.146, 18.232], [6.003, 9.023, 21.808], [9.333, 2.268, 13.831], [9.984, 3.696, 19.982], [3.479, 9.022, 21.615], [3.516, 3.774, 23.57], [8.725, 5.523, 21.615], [2.224, 5.523, 23.2], [3.373, 8.947, 19.55], [6.341, 0.606, 15.987], [0.872, 3.639, 17.771], [2.224, 9.022, 23.199], [10.302, 0.465, 17.473], [8.767, 0.276, 23.562], [8.766, 7.274, 23.573], [7.474, 9.022, 23.196], [9.893, 7.294, 20.032], [10.142, 0.274, 22.095], [6.326, 3.773, 23.621], [3.476, 5.523, 21.613], [7.475, 2.025, 23.192], [3.516, 7.273, 23.568], [4.891, 0.274, 22.097], [6.328, 0.276, 23.621], [1.076, 3.772, 23.627], [3.418, 5.384, 19.371], [7.473, 5.522, 23.198], [6.892, 3.134, 14.048], [3.951, 5.445, 16.087], [1.078, 0.275, 23.621], [1.076, 7.276, 23.631], [6.325, 7.274, 23.624], [2.063, 8.928, 14.153], [2.21, 7.281, 19.086], [2.355, 5.262, 17.433], [4.888, 3.774, 22.096], [8.728, 9.02, 21.613], [4.791, 3.861, 19.916], [2.101, 10.443, 19.502], [0.754, 2.026, 21.808], [4.888, 7.272, 22.098], [9.613, 2.444, 17.752], [8.802, 9.017, 19.459], [7.496, 4.059, 19.426], [2.289, 3.595, 19.32], [1.524, 1.661, 17.758], [4.495, 9.767, 15.057], [0.746, 7.127, 17.717], [1.726, 7.61, 14.993], [9.745, 0.341, 19.998], [4.624, 1.631, 15.6], [8.263, 0.226, 18.121], [6.136, 3.383, 19.371], [2.094, 8.794, 11.204], [4.282, 1.296, 17.558], [6.586, 8.604, 16.504], [10.026, 0.255, 15.617], [1.393, 9.962, 12.612], [0.964, 1.172, 13.564], [10.32, 8.936, 18.006], [10.097, 0.97, 14.337], [4.554, 9.037, 17.964], [3.452, 8.699, 14.84], [4.759, 5.809, 17.919], [6.426, 5.032, 14.189]]}, "structure_after_r2SCAN": {"cell_angstrom": [10.5, 10.5, 29.0], "elements": "Si Si O O Si O O Si O Si Si Si O O O O Si Si O O O O Si O O O O O Si O Si O O O O O Si O Si O Si O O O O O O O O O Si O Si Si Si Si O Si O O O O O Si Si O O O O O O Si O Hf O Hf O O O O O O O O O Hf O Hf Hf O O O O O O Hf Hf O Hf Hf O O O O O O Hf Hf O Hf Hf Hf O O Hf O Hf O O Hf O Hf O O Hf Hf O Hf O O O O O O Hf O O O O Hf O Hf O O O O Sn Be O Sn O Be O O O O Sn O O Be O Be O Sn", "tags": "01100001000110100010110101011010010101101011100000010111000111101101010122212111112121121221121211112112222111212221222222221211222111221122111111111111111111111111", "positions_angstrom": [[4.136, 7.156, 6.568], [6.966, 9.844, 12.268], [7.839, 3.13, 11.587], [8.192, 3.64, 8.886], [0.783, 10.255, 6.22], [3.46, 0.611, 9.252], [5.888, 6.121, 8.787], [3.425, 5.029, 12.596], [10.328, 5.417, 8.165], [1.398, 2.364, 6.714], [1.23, 7.497, 6.139], [6.163, 9.429, 15.102], [7.795, 8.92, 11.228], [1.045, 3.868, 6.29], [2.561, 2.867, 10.185], [9.166, 0.664, 9.085], [3.33, 0.616, 7.645], [4.938, 7.411, 9.184], [4.561, 5.265, 13.724], [4.761, 0.127, 7.106], [4.785, 1.62, 13.453], [7.607, 5.91, 12.929], [5.347, 4.935, 7.765], [3.08, 0.715, 11.771], [4.253, 4.158, 8.674], [6.863, 9.071, 13.69], [7.31, 9.97, 7.321], [1.491, 6.457, 9.99], [9.369, 8.439, 11.209], [4.71, 5.647, 6.449], [8.75, 3.738, 10.396], [0.608, 2.029, 8.095], [0.932, 1.259, 5.585], [1.016, 0.72, 10.29], [3.703, 7.352, 8.127], [4.204, 4.693, 11.218], [5.804, 9.42, 7.389], [4.964, 2.256, 10.807], [9.12, 5.766, 12.362], [8.168, 1.87, 6.94], [10.421, 1.577, 9.475], [9.794, 10.191, 6.816], [7.544, 0.809, 12.61], [5.503, 10.226, 11.648], [2.577, 6.392, 12.37], [0.265, 6.257, 5.696], [1.03, 7.616, 7.769], [5.348, 8.243, 6.321], [2.071, 10.156, 7.238], [5.714, 8.797, 8.893], [7.937, 3.423, 7.313], [10.1, 2.833, 10.42], [8.584, 0.428, 7.563], [2.514, 1.262, 10.347], [4.066, 3.506, 10.165], [2.546, 7.238, 10.973], [6.418, 3.913, 7.136], [10.377, 4.962, 6.603], [2.784, 7.264, 5.711], [4.149, 7.313, 10.572], [10.096, 9.718, 11.878], [9.043, 5.264, 10.787], [10.04, 4.756, 13.175], [0.256, 6.779, 8.934], [4.7, 1.094, 11.967], [9.714, 7.255, 12.262], [2.973, 2.084, 7.015], [9.727, 7.812, 9.707], [0.846, 8.879, 5.369], [4.346, 3.322, 15.649], [8.918, 4.305, 6.358], [7.921, 2.317, 13.008], [3.444, -0.147, 23.258], [10.064, 6.85, 21.795], [5.93, 1.601, 21.494], [8.77, 5.076, 19.217], [5.928, 5.1, 21.502], [0.584, 6.844, 15.572], [4.567, -0.155, 19.622], [5.958, 5.885, 15.809], [4.635, 6.828, 19.672], [0.862, 3.32, 15.592], [0.679, 8.599, 21.502], [3.228, 7.093, 15.312], [0.676, 5.102, 21.508], [0.694, 3.246, 13.747], [6.497, 1.485, 18.762], [2.151, 1.602, 22.886], [5.914, 7.075, 17.759], [8.693, 3.35, 23.263], [8.653, 1.606, 21.299], [7.728, 6.523, 18.298], [10.103, 5.039, 17.683], [3.406, 1.608, 21.302], [6.696, 8.653, 19.015], [10.064, 3.351, 21.792], [3.017, 1.257, 18.98], [2.456, 3.865, 13.08], [8.495, 1.687, 19.151], [6.02, -0.286, 17.94], [5.929, 8.6, 21.499], [9.357, 2.134, 13.721], [9.921, 3.302, 19.643], [3.405, 8.599, 21.306], [3.442, 3.35, 23.261], [8.651, 5.1, 21.306], [2.15, 5.1, 22.891], [3.307, 8.541, 19.244], [6.39, 0.456, 15.741], [0.752, 3.255, 17.64], [2.15, 8.599, 22.89], [10.354, 0.063, 17.296], [8.693, -0.147, 23.253], [8.691, 6.851, 23.265], [7.399, 8.599, 22.887], [9.84, 6.865, 19.707], [10.067, -0.149, 21.786], [6.251, 3.349, 23.312], [3.401, 5.1, 21.305], [7.401, 1.602, 22.883], [3.441, 6.85, 23.26], [4.817, -0.149, 21.788], [6.254, -0.147, 23.312], [1.001, 3.349, 23.318], [3.347, 4.994, 19.142], [7.399, 5.099, 22.89], [6.978, 3.121, 14.058], [3.83, 5.2, 15.935], [1.004, -0.148, 23.313], [1.001, 6.853, 23.322], [6.251, 6.851, 23.315], [2.056, 8.81, 14.142], [2.121, 6.886, 18.852], [2.264, 4.912, 17.227], [4.813, 3.35, 21.787], [8.653, 8.597, 21.304], [4.712, 3.402, 19.612], [2.023, 10.034, 19.091], [0.679, 1.602, 21.499], [4.814, 6.848, 21.789], [9.57, 1.995, 17.493], [8.703, 8.593, 19.16], [7.402, 3.647, 19.06], [2.206, 3.216, 19.115], [1.514, 1.339, 17.482], [4.544, 9.588, 14.807], [0.638, 6.725, 17.5], [1.73, 7.427, 14.879], [9.724, -0.072, 19.685], [4.657, 1.44, 15.416], [8.21, -0.177, 17.88], [6.058, 2.941, 19.068], [2.083, 8.747, 11.188], [4.24, 0.949, 17.293], [6.598, 8.504, 16.32], [10.09, -0.042, 15.413], [1.412, 9.885, 12.631], [1.038, 1.12, 13.505], [10.214, 8.517, 17.707], [10.155, 0.884, 14.281], [4.472, 8.612, 17.638], [3.466, 8.529, 14.779], [4.696, 5.384, 17.712], [6.486, 5.002, 14.192]]}, "run_times": ["melt and quench of 2 cells with the learned potential PET-MAD, 64 runs (164 atoms): 2,167 to 7,486 s each on 4 vCPUs (AMD EPYC, Intel Xeon).", "r²SCAN relaxation, 128 runs (164 atoms): 135 to 988 s each on 16 vCPUs (AMD EPYC, Intel Xeon).", "HSE06 single point, 4 runs (164 atoms): 730 to 1,393 s each on 16 vCPUs (AMD EPYC, Intel Xeon)."]}